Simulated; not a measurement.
{"formula": "RhInGa2", "space_group": "Cmcm", "property": "optical response and colour of a metal", "method": {"name": "r²SCAN", "program": "dft", "known_error": "In our tests on 21 metals, its reflectance near 633 nm missed the measured one by 4 percentage points in the median, but by 19 to 28 in copper, TiN and AuAl₂, and in an earlier test by 38 in VN."}, "notes": ["The spectrum is that of independent particles, without local fields or spin–orbit coupling. The free electrons' damping isn't calculated, but taken as 0.1 eV. The transitions between bands are smeared by 0.1 eV, and their lifetimes, which would smooth peaks and dips, are left out.", "A reflectance is a flat surface's at normal incidence, and the colour is that of its mirror reflection in daylight. They and ε are means over polarisations. The film is free-standing and has that mean ε, and the sunlight is AM1.5G. The sphere is far smaller than the wavelength, and a value for a range is a mean over photon energy. The dip is the lowest clear local minimum from 390 to 750 nm, and its place is only rough.", "The lowest plasmon is taken as the first energy at which ε₁ rises through zero with an ε₂ under 2, or under 5 if that zero is sharp. The strongest peak of energy loss can lie far higher. Over 8 eV ε₁ often grazes zero, so the plasmon can be many eV wide, and another zero could have counted. Its energy hasn't been tested against measurement."], "values": {"unscreened_plasma_energy_of_free_electrons_eV": 4.65, "least_unscreened_plasma_energy_over_polarisations_eV": 3.66, "polarisation_of_plasmon_and_onset": "along c", "lowest_plasmon_eV": 14.51, "interband_onset_eV": null, "reflectance_percent": {"450 nm": 54, "550 nm": 51, "633 nm": 55, "650 nm": 57}, "permittivity_at_633_nm": {"ε1": 0.07, "ε2": 22}, "dip_in_reflectance": {"wavelength_nm": 550, "reflectance_percent": 51}, "interband_ε2": {"0.5 eV": 25, "0.75 eV": 37, "1 eV": 39, "1.25 eV": 28, "1.5 eV": 26, "2 eV": 21, "3 eV": 21, "5 eV": 9.6}, "colour_CIELAB": {"L*": 77, "a*": 3, "b*": -2, "C*": 3}, "sunlight_absorbed_by_an_opaque_piece_percent": 42, "daylight_through_a_10_nm_film_percent": 21, "width_of_hyperbolic_range_eV": 0.0, "absorption_of_a_small_sphere_in_water_um2_per_um3": {"400 to 700 nm": 11, "700 to 1350 nm": 4.5}, "mean_interband_ε2_from_800_to_2500_nm": 32}, "structure": {"cell": {"a": 3.619, "b": 9.379, "c": 8.148}, "sites": [["Rh", "4c", 0, 0.227, 0.25], ["In", "4c", 0, 0.9452, 0.25], ["Ga", "8f", 0, 0.3544, 0.5422]], "relaxed_in": "r²SCAN", "starting_structure": "a calculated one from the Alexandria database"}, "ground_state": {"method": "r²SCAN", "program": "dft", "energy_above_hull_meV_per_atom": 11, "magnetic_order": "none"}, "notes_on_the_results": {"notes": ["The free electrons' plasma energy is 4.65 eV (5.0 along a, 3.7 along b and 5.2 along c). The plasmon is given for light polarised along c, where the crystal conducts best. That polarisation's ε₁ first rises through zero at 0.71 eV, but with an ε₂ of 43 that is too damped to count as a plasmon. The lowest zero that is sharp, or has little loss, is the plasmon at 14.51 eV.", "Up to 8 eV, the mean ε₂ of the transitions between bands has a local peak of 46 at 0.9 eV. For light polarised along c, the ε₂ of the transitions between bands is already over 1 at 0.3 eV, the lowest energy that is looked at, so no onset is given. A clear window, in which it stays under 1 just above the plasmon, is looked for only where the plasmon lies under 5 eV.", "At 633 nm, by axis, ε is −4.4 + 22i along a, 4.3 + 27i along b and 0.36 + 17i along c. Depending on the polarisation, it reflects 59% along a, 56% along b and 51% along c, a contrast of 8 points.", "The absorption of a small sphere of it in water has no strong, clear peak between 0.5 and 5 eV, but rises to 55 μm² per μm³ by 5 eV. The sphere's plasmon needs ε₁ near −3.5 and a small ε₂.", "From 0.84 eV to 2.17 eV, ε₁ is negative for one polarisation and positive for another, and that is the widest of several such stretches. But to count as hyperbolic it has to be larger in size than ε₂ in both, and no such range is 0.05 eV wide. Within that stretch it comes nearest at 1.20 eV, where ε is −8.0 + 43i along a, 14 + 24i along b and −15 + 27i along c."]}, "run_times": {"this_property": ["r²SCAN single point with independent-particle optics (8 atoms, 432 k-points, 216-point k-mesh for the optics, 110 bands, k·p interpolation between the k-points): 85 s on 4 vCPUs (AMD EPYC)."]}}